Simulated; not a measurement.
{"formula": "C2H9N4O4PS", "space_group": "P-1", "property": "band gap", "method": {"name": "HSE06, without phonons or spin–orbit coupling, but for the values that name the coupling", "program": "dft", "known_error": "In our tests on crystals of molecules or rare-gas atoms, HSE06's gap was 2 to 4.6 eV narrower than our G₀W₀'s and 3.8 narrower than one measured band gap, though 0.3 above one edge of absorption."}, "notes": ["HSE06's band edges were sought on its k-mesh, at points where the ground state's bands lie at or near their edges, and where its own levels pointed to a narrower gap. So a place that symmetry doesn't fix is usually taken from those bands, and is only rough.", "Coordinates of k are in the reciprocal axes of the conventional cell."], "values": {"band_gap_eV": 4.53, "gap_type": "indirect", "valence_top_at": "zone-boundary point k = (0.5, 0, 0.5)", "conduction_bottom_at": "near k = (0.33, 0.4, 0.4)", "least_direct_gap_eV": 4.63, "least_direct_gap_at": "near k = (0.36, 0.27, 0.48)", "band_gap_with_spin_orbit_eV": 4.53}, "structure": {"cell": {"a": 4.435, "b": 8.286, "c": 11.371, "alpha": 88.41, "beta": 87.47, "gamma": 87.36}, "sites": [["C", "2i", 0.1094, 0.136, 0.2498], ["C", "2i", 0.1498, 0.649, 0.6295], ["H", "2i", 0.045, 0.8979, 0.2773], ["H", "2i", 0.0717, 0.4189, 0.6933], ["H", "2i", 0.1149, 0.968, 0.6137], ["H", "2i", 0.1634, 0.375, 0.2323], ["H", "2i", 0.3023, 0.4335, 0.5657], ["H", "2i", 0.3103, 0.5932, 0.9245], ["H", "2i", 0.3106, 0.2082, 0.0943], ["H", "2i", 0.2655, 0.2415, 0.8656], ["H", "2i", 0.3642, 0.0043, 0.1305], ["P", "2i", 0.2856, 0.6583, 0.1062], ["O", "2i", 0.0253, 0.721, 0.1861], ["O", "2i", 0.1636, 0.6555, 0.9787], ["O", "2i", 0.422, 0.4969, 0.1464], ["O", "2i", 0.4679, 0.2095, 0.9029], ["N", "2i", -0.0154, 0.9895, 0.6883], ["N", "2i", 0.0376, 0.2916, 0.28], ["N", "2i", 0.1609, 0.4893, 0.6263], ["N", "2i", 0.2906, 0.1171, 0.1545], ["S", "2i", 0.3439, 0.7627, 0.5294]], "relaxed_in": "r²SCAN+rVV10", "starting_structure": "a measured one from the Crystallography Open Database"}, "ground_state": {"method": "r²SCAN+rVV10", "program": "dft", "energy_above_hull_meV_per_atom": 49, "band_gap_eV": 3.68, "magnetic_order": "none"}, "notes_on_the_results": {"notes": ["Spin–orbit coupling doesn't change the gap in r²SCAN on this structure, and so is taken not to change HSE06's."]}, "run_times": {"this_property": ["HSE06 single point with band energies (42 atoms, 18 k-points, bands at 8 k-points): 36 s on 16 vCPUs (Intel Xeon).", "r²SCAN single point, 2 runs (42 atoms): 5 s (24 k-points) and 9 s (108 k-points) on 16 vCPUs (AMD EPYC).", "r²SCAN single point with band energies, 2 runs (42 atoms, 24 k-points): 13 s (bands at 76 k-points) and 18 s (bands at 109 k-points) on 16 vCPUs.", "r²SCAN+SOC single point with band energies (42 atoms, 24 k-points, with a search for the band edges over many further k-points): 17 s on 16 vCPUs (Intel Xeon).", "Together these used 26 vCPU-minutes.", "Of these, the runs added for a study of the band edges with spin–orbit coupling (methods run: r²SCAN, r²SCAN+SOC) used 17 vCPU-minutes.", "A calculation may also rest on runs that weren't added for it."]}}